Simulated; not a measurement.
{"formula": "MgCO3", "space_group": "R-3c", "property": "a first look at the mean thermal expansion and, from orthorhombic up, each axis's", "method": {"name": "quasi-harmonic phonons in a learned potential, starting from the crystal as relaxed in r²SCAN", "program": "the learned potential PET-OMAD", "settings": {"potential": "PET-OMAD"}, "run_in": "PET-OMAD", "by_quantity": ["bulk modulus: PET-OMAD, Reuss's bound at 300 K, on a structure that the potential relaxed and DFT didn't", "Grüneisen parameter: PET-OMAD, quasi-harmonic to first order, on a structure that the potential relaxed and DFT didn't, at 300 K", "heat capacity: PET-OMAD, quasi-harmonic to first order, at constant pressure, on a structure that the potential relaxed and DFT didn't, at 300 K", "linear thermal expansion: PET-OMAD, quasi-harmonic to first order, on a structure that the potential relaxed and DFT didn't, at 300 K; a mean over directions"], "in_general": "The potential, not DFT, relaxes the crystal, whose phonons are calculated with it pulled and pushed. Grüneisen's relation gives the expansion, at the volume of 0 K. A potential's phonons can change erratically with strain. Which axis expands most is often wrong. The potential gives the forces and stresses. Our own scripts relax the crystal and take its compliance and force constants by finite differences, phonopy interpolates those, and the scripts sum over the modes.", "caveats": ["In our test PET-OMAD ranked the axes rightly for only 11 of 22 crystals. It leaves out electrons, spins, defects, melting and other changes of phase, and any anharmonicity beyond the modes' shift with strain.", "This first-order formula was chosen here over the full quasi-harmonic one because it matched measured expansions better, and this crystal may have been among those compared."]}, "caution": "Some of these results are doubtful; see the notes after them.", "values": {"mean_linear_thermal_expansion_at_300_K_by_a_learned_potential_in_10⁻⁶/K": 9.1, "mean_linear_thermal_expansion_from_300_to_1000_K_by_a_learned_potential_in_10⁻⁶/K": null, "mean_Grüneisen_parameter_at_300_K_by_a_learned_potential": 1.03, "thermal_pressure_coefficient_at_300_K_by_a_learned_potential_in_MPa/K": 2.76, "Reuss_bulk_modulus_at_300_K_by_a_learned_potential_in_GPa": "98.5 (and 107.9 at 0 K without vibrations)", "heat_capacity_at_constant_pressure_at_300_K_by_a_learned_potential_in_J/(K·mol_of_atoms)": 15.3, "thermal_expansion_along_a_at_300_K_by_a_learned_potential_in_10⁻⁶/K": 3.8, "thermal_expansion_along_b_at_300_K_by_a_learned_potential_in_10⁻⁶/K": 3.8, "thermal_expansion_along_c_at_300_K_by_a_learned_potential_in_10⁻⁶/K": 19.7}, "structure": {"cell": {"a": 4.636, "c": 14.949}, "sites": [["Mg", "6b", 0, 0, 0], ["C", "6a", 0, 0, 0.25], ["O", "18e", 0.277, 0, 0.25]], "relaxed_in": "r²SCAN", "starting_structure": "a measured one from the Crystallography Open Database"}, "notes_on_the_results": {"notes": ["Thermal expansion, quasi-harmonic to first order, in the learned potential PET-OMAD, which learned PBEsol. The potential itself relaxed the crystal, to 9.31 Å³ per atom, and every value here is for that structure, which DFT didn't relax. The phonons are on a dense mesh, with the crystal pulled and pushed a little. The axes are those of its cell in R-3c, with a = 4.65 and c = 14.92 Å. The values along them are very unsure: the length of our pulls alone can part two equivalent directions by 10 × 10⁻⁶/K, as it did when hcp Zr was treated as orthorhombic. In our test PET-OMAD ranked the axes rightly for only 11 of 22 crystals. It leaves out electrons, spins, defects, melting and other changes of phase, and any anharmonicity beyond the modes' shift with strain.", "At 300 K the mean linear coefficient is 9.1 × 10⁻⁶/K: 3.8 across c and 19.7 along c. The mean coefficient is 2.7 at 100 K, 7.1 at 200 K, 10.1 at 400 K, 10.6 at 500 K and 11.3 at 700 K. By 1000 K its length along an axis has changed by over 1.7%, beyond which this first-order theory isn't trusted. At face value, and if the crystal stays solid, it gives an average of 10.9 from 300 to 1000 K, which isn't counted as a result. The modes and the stiffness are kept as at 0 K, so a real crystal's coefficient usually rises further when hot.", "At 300 K the coefficient is the mean Grüneisen parameter, 1.03, times the heat capacity, 2.69 J/(K cm³), over three times the bulk modulus, 101.2 GPa by Reuss's bound, all at the volume that zero-point motion gives at 0 K. The first two multiply to the thermal pressure coefficient, by which the pressure rises at fixed volume: 2.76 MPa/K.", "The lowest third of the modes, at 216 cm⁻¹ on average and with 66% of their kinetic energy on O, have a Grüneisen parameter of 0.62, and add 2.7 × 10⁻⁶/K to the mean coefficient. For the middle third (415 cm⁻¹, 60% on O) those are 1.75 and 6.1, and for the highest (1107 cm⁻¹, 54% on O) 0.22 and 0.2.", "If the cell were held, the thermal pressure would grow by 2.15 across c and 3.34 along c, in MPa/K. The compliances that turn that into strain, at the volume of 0 K, are S₁₁ + S₁₂ = 3.59, S₁₃ = −1.19 and S₃₃ = 7.44 per TPa.", "Zero-point motion changes the static crystal's volume by +1.08%, and warming to 300 K by a further +0.43%. That takes the bulk modulus from the static crystal's 107.9 GPa to 98.5. The heat capacity at 300 K is 15.2 J/(K·mol of atoms) at constant volume, and 15.3 at constant pressure."], "on_the_method": {"caveats": ["The phonons are on a dense mesh, with the crystal pulled and pushed a little. The axes are those of its cell in R-3c, with a = 4.65 and c = 14.92 Å. The values along them are very unsure: the length of our pulls alone can part two equivalent directions by 10 × 10⁻⁶/K, as it did when hcp Zr was treated as orthorhombic."]}}, "run_times": {"this_calculation": ["The learned potential PET-OMAD, relaxation (10 atoms): 9 s on 4 vCPUs (AMD EPYC).", "The learned potential PET-OMAD, relaxation, and quasi-harmonic phonons in supercells (10-atom unit cell): 64 s on 4 vCPUs (AMD EPYC).", "Together these used 4.9 vCPU-minutes."]}}